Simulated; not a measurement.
{"formula": "Sc5PdPt2", "space_group": "Pbam", "property": "plasma frequency and Fermi velocity", "method": {"name": "r²SCAN", "program": "The DFT code and BoltzTraP2 26.3.1", "known_error": "In our tests on 28 metals, its plasma frequencies missed the measured ones by 13% in the median and were mostly too high, most of all in the magnets Fe and FeSn, at 1.7 and 2.6 times the measured."}, "notes": ["BoltzTraP2 interpolated the bands from 792 irreducible k-points. The sums over the Fermi surface are at 300 K, without spin–orbit coupling. The plasma frequency is Drude's, unscreened. All electrons are taken to have one mean free path λ, which isn't calculated. Correlations that make electrons heavier are left out."], "structure": {"cell": {"a": 6.274, "b": 10.996, "c": 4.557}, "sites": [["Sc", "2a", 0, 0, 0], ["Sc", "4g", 0.1595, 0.2821, 0], ["Sc", "4h", 0.1815, 0.6013, 0.5], ["Pd", "2c", 0, 0.5, 0], ["Pt", "4h", 0.0894, 0.8502, 0.5]], "relaxed_in": "r²SCAN", "starting_structure": "a calculated one from the Alexandria database"}, "values": {"plasma_frequency_eV": 2.45, "rms_fermi_velocity_1e5_m_per_s": 2.58, "resistivity_times_mean_free_path_1e-16_ohm_m2": 23.1, "lowest_plasma_frequency_eV": 2.13, "highest_plasma_frequency_eV": 2.61, "resistivity_times_mean_free_path_along_best_axis_1e-16_ohm_m2": 19.5, "resistivity_times_mean_free_path_along_worst_axis_1e-16_ohm_m2": 27.3}, "ground_state": {"method": "r²SCAN", "program": "dft", "energy_above_hull_meV_per_atom": 79, "magnetic_order": "none"}, "notes_on_the_results": {"notes": ["The plasma frequency is 2.61 eV along c, 2.58 along b and 2.13 along a, with a root mean square of 2.45. On their own k-mesh, these sums have 0.68 states per eV and atom at the Fermi level.", "The resistivity times λ is 19.5 × 10⁻¹⁶ Ω m² along b, 23.8 along c and 27.3 along a, with a harmonic mean of 23.1."]}, "run_times": {"this_property": ["r²SCAN single point with band energies, 7 runs (16 atoms, 140 k-points): from 17 s (bands at 54 k-points) to 61 s (bands at 312 k-points) on 16 vCPUs (Intel Xeon), summing to 5.0 min.", "BoltzTraP2, band interpolation and Boltzmann transport, 4 runs (16 atoms): from 3 s (9 bands, 54 irreducible k-points) to 7 s (10 bands, 792 irreducible k-points) on 4 vCPUs (AMD EPYC), summing to 18 s.", "Together these used 81 vCPU-minutes."]}}